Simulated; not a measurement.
{"formula": "Rb3RhF7", "space_group": "Cm", "property": "relaxed structure and formation energy", "method": {"name": "r²SCAN", "program": "dft", "known_error": "On oxides and halides in our tests, it missed measured formation enthalpies by 0.07 eV per atom and volumes by 1% on average. Its competing phases and elements may have used any of our builds. Put on one zero, their energies agreed within 0.13 meV per atom in nine of ten, but about one magnetic run in fifty ended in another state."}, "notes": ["The hull is built from a list of measured and predicted phases of these elements, in the same method. Most of those were relaxed by a learned potential and then loosely by DFT, which in a few left the potential's cell as it was.", "In our tests the cohesive energies of 22 transition metals missed by 0.4 eV per atom on average, and a compound carries its elements' errors in proportion.", "A label such as Rb1 counts that element's sites, in the structure's order.", "The formation energy is relative to bcc Rb, fcc Rh and F₂ molecules.", "Our list of phases has no other structure of this formula, so none was compared.", "The calculation leaves out spin–orbit coupling, which is strong on Rh, and can change or remove the moments, and with them the order and any gap.", "r²SCAN can choose the wrong magnetic order, or give one to a crystal that really has none."], "caution": "Some of these results are doubtful; see the notes after them.", "structure": {"cell": {"a": 7.814, "b": 8.012, "c": 6.711, "beta": 89.45}, "sites": [["Rb", "2a", 0, 0, 0], ["Rb", "4b", 0.2536, 0.2531, 0.533], ["Rh", "2a", 0.4852, 0, 0.0384], ["F", "2a", 0.3179, 0, 0.2564], ["F", "2a", 0.6509, 0, 0.8174], ["F", "2a", 1.0081, 0, 0.5824], ["F", "4b", 0.109, 0.3321, 0.1753], ["F", "4b", 0.3594, 0.1672, 0.9031]], "relaxed_in": "r²SCAN", "before_relaxation": {"source": "a calculated one from the Alexandria database", "space_group": "Cm", "cell": {"a": 8.703, "b": 8.472, "c": 7.04, "beta": 117.58}, "sites": [["Rb", "2a", 0, 0, 0], ["Rb", "4b", 0.0191, 0.2683, 0.5186], ["Rh", "2a", 0.5021, 0, 0.0108], ["F", "2a", 0.3649, 0, 0.1699], ["F", "2a", 0.6407, 0, 0.855], ["F", "2a", 0.9201, 0, 0.6023], ["F", "4b", 0.1433, 0.33, 0.198], ["F", "4b", 0.3571, 0.1632, 0.8132]]}}, "values": {"formation_energy_eV_per_atom": -2.499, "energy_above_hull_meV_per_atom": 39, "cohesive_energy_eV_per_atom": 3.76, "band_gap_eV": 0.5, "gap_is_direct": false, "least_direct_gap_eV": 0.53, "density_g_per_cm3": 3.89, "volume_Å3_per_atom": 19.1, "magnetic_order": "ferromagnetic", "kind_of_order_is_decided_in_this_method": false, "net_moment_μB_per_formula_unit": 1.0, "dimensions_of_bonding": 3, "is_polar": true, "nearest_neighbours_Å": {"Rh–F": 1.9, "Rb–F": 2.71}, "neighbours": {"Rb1": "11 F at 2.80 to 3.53 Å [1 more F at 3.91 Å]", "Rb2": "6 F at 2.71 to 2.86 Å", "Rh": "6 F (4 at 1.90, 1 at 1.95 and 1 at 1.96 Å) [RhF₆ octahedron]", "F1, F2 and F5": "1 Rh at 1.90 to 1.96 Å and 3 Rb at 2.71 to 3.17 Å", "F3": "5 Rb (1 at 2.80, 2 at 2.81 and 2 at 2.83 Å)", "F4": "1 Rh at 1.90 Å and 3 Rb (1 at 2.74, 1 at 3.03 and 1 at 3.53 Å)"}, "shortest_distances_of_other_pairs_Å": {"Rb–Rh": 3.8, "Rb–Rb": 3.91}, "lowest_mixture_of_other_formulas": [{"formula": "Rb2RhF6", "space_group": "P-3m1", "share_of_atoms": 0.818, "formation_energy_eV_per_atom": -2.463, "structure_is_from": "the Materials Project"}, {"formula": "RbF", "space_group": "Fm-3m", "share_of_atoms": 0.182, "formation_energy_eV_per_atom": -2.87, "structure_is_from": "the Materials Project"}], "energy_above_that_mixture_meV_per_atom": 39}, "notes_on_the_results": {"notes": ["DFT reaches this structure both by itself and after a learned potential has taken the relaxation's first steps. No distortion of lower symmetry was looked for, except any that an order of spins or orbitals brings, so the crystal may be unstable against one.", "The lowest orders that were compared lie within 1 meV per magnetic atom of each other, so in this method the crystal would order only below about 10 K, if at all, unless other pairs of spins couple more strongly.", "The crystal's relaxation moved far from the starting structure.", "The magnetic order is undecided, since the lowest states are too close to rank with confidence.", "The band gap is indirect, from the zone-boundary point k = (0, 1, 0) to the zone-boundary point k = (0, 1, 0.5). Both edges of the gap belong to the minority spin. The least direct gap within one spin lies at the zone-boundary point k = (0, 1, 0). Here k is in the reciprocal axes of the conventional cell.", "Without a U, the gap in r²SCAN of a compound with moments on an open d shell can be several times too narrow."]}, "run_times": {"relaxation_and_ground_state": ["The learned potential PET-MAD, first guess at the structure, which DFT may not use (11 atoms): 13 s on 4 vCPUs (Intel Xeon).", "r²SCAN single point, 9 runs (11 atoms): from 9 s (60 k-points, light settings) to 41 s (100 k-points, spin-polarised, light settings) on 4 vCPUs (Intel Xeon), summing to 3.5 min.", "r²SCAN single point, 13 runs (spin-polarised): from 9 s (22 atoms, 30 k-points, light settings) to 42 s (11 atoms, 240 k-points) on 16 vCPUs (Intel Xeon), summing to 4.5 min.", "r²SCAN relaxation, 4 runs (11 atoms, spin-polarised): from 7 s (45 k-points, 2 steps) to 79 s (96 k-points, 16 steps) on 16 vCPUs (Intel Xeon), summing to 2.3 min.", "r²SCAN single point with band energies, 2 runs (11 atoms, 192 k-points, spin-polarised): 18 s (bands at 25 k-points) and 56 s (bands at 150 k-points) on 16 vCPUs (Intel Xeon).", "Together these used 2.4 vCPU-hours."]}}